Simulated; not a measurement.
{"formula": "Zr3Pd4Sb4", "space_group": "I-42m", "property": "elastic stiffness", "method": {"name": "r²SCAN, from the stresses under strains of about 1% with the atoms relaxed, at 0 K", "program": "dft", "known_error": "In our tests of r²SCAN on semiconductors and insulators without moments, the bulk modulus was typically 6% from the measured one (167 crystals), and the shear modulus 4%, mostly too high (57)."}, "notes": ["The constants are the independent ones, in Voigt's notation, with x along a and y in the plane of a and b.", "The first three moduli are a polycrystal's, as Hill's means of Reuss's and Voigt's bounds, and they give the sound speeds and the Debye temperature. The hydrostatic bulk modulus is a single crystal's, in the limit of zero pressure. The minimum conductivity is Cahill's estimate of what vibrations alone would carry in the same solid fully disordered, at high temperature, and isn't the crystal's.", "An elastically stable crystal can still have unstable vibrations.", "The values leave out spin–orbit coupling."], "caution": "The crystal's structure or ground state is in some doubt; see the notes after the results.", "structure": {"cell": {"a": 6.347, "c": 12.518}, "sites": [["Zr", "2a", 0, 0, 0], ["Zr", "4d", 0, 0.5, 0.25], ["Pd", "8i", 0.2401, 0.2401, 0.1288], ["Sb", "4c", 0, 0.5, 0], ["Sb", "4e", 0, 0, 0.2604]], "relaxed_in": "r²SCAN", "starting_structure": "a calculated one from the Open Quantum Materials Database"}, "values": {"bulk_modulus_GPa": 111, "shear_modulus_GPa": 45.9, "young_modulus_GPa": 121, "poisson_ratio": 0.32, "elastically_stable": true, "elastic_constants_GPa": {"C11": 160, "C12": 87.8, "C13": 85.9, "C33": 160, "C44": 51.2, "C66": 57.2}, "density_g_per_cm3": 7.81, "hydrostatic_bulk_modulus_GPa": 111, "bulk_modulus_bounds_GPa": [111, 111], "shear_modulus_bounds_GPa": [45.1, 46.7], "universal_anisotropy_index": 0.17, "bulk_over_shear_modulus": 2.42, "young_moduli_along_x_y_z_GPa": [99.1, 99.1, 100], "linear_compressibilities_along_x_y_z_per_TPa": [2.97, 2.97, 3.06], "longitudinal_sound_speed_km_per_s": 4.7, "transverse_sound_speed_km_per_s": 2.42, "mean_sound_speed_km_per_s": 2.71, "debye_temperature_K": 284, "minimum_lattice_thermal_conductivity_W_per_m_K": 0.66}, "ground_state": {"method": "r²SCAN", "program": "dft", "energy_above_hull_meV_per_atom": 0, "magnetic_order": "none"}, "notes_on_the_results": {"notes": ["The remaining notes are on the crystal's structure and ground state.", "Without spin–orbit coupling, a narrow gap in r²SCAN of a compound of Sb, Te, Hg or Tl can be too wide as well as too narrow."]}, "run_times": {"this_property": ["r²SCAN relaxation in a fixed cell for the elastic constants, 5 runs (11 atoms, 200 k-points): from 19 s (3 steps) to 39 s (4 steps) on 16 vCPUs (AMD EPYC), summing to 2.6 min."]}}